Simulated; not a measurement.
{"formula": "YbPdIn2", "space_group": "Cmcm", "property": "surface energy and work function", "of": {"face": "(1 0 0)", "termination": "YbPdIn2, with YbPdIn2 at 2.22 Å beneath it as cut"}, "method": {"name": "r²SCAN on a slab", "program": "dft", "known_error": "In our r²SCAN tests, work functions were 0.2 eV too low on average and up to 0.7 (37 faces of 16 crystals), and five elements' mean surface energies within 21% of measurement; compounds' are untested."}, "notes": ["The surface stress is rough: in our test on one face of a metal, it went from 0.8 to 1.9 N/m with the mesh and the thickness.", "The cut breaks 19.9 Yb–In (3.32 to 3.47 Å), 10.0 Pd–In (2.81 Å), 5.0 In–In (3.25 Å) and 5.0 Yb–Pd (3.15 Å) bonds per nm², for the two new faces together.", "The slab is bare and stoichiometric. A learned potential (PET-OMat) chose its cut and starting positions, from which r²SCAN relaxed it. A reconstruction may have been missed, and no other thickness was tried.", "The values leave out spin–orbit coupling.", "The remaining notes are on the crystal's structure and ground state.", "r²SCAN binds trivalent Yb too weakly, by about 0.6 eV for each Yb atom beyond its usual error, and divalent YbCl₂ by 0.4, in our tests against measurement. It also puts Yb's filled 4f levels too high, which narrows the gap of a compound of divalent Yb or closes it."], "caution": "The crystal's structure or ground state is in some doubt; see the notes after the results.", "values": {"surface_energy_J_per_m2": 1.06, "work_function_eV": 3.87, "tensile_surface_stress_averaged_over_directions_N_per_m": 0.8, "outer_atoms_move_out_from_slab_middle_A": {"Yb": -0.15, "Pd": -0.13, "In": 0.05}}, "structure": {"cell": {"a": 4.442, "b": 10.342, "c": 7.767}, "sites": [["Yb", "4c", 0, 0.0681, 0.25], ["Pd", "4c", 0, 0.784, 0.25], ["In", "8f", 0, 0.3576, 0.0519]], "relaxed_in": "r²SCAN", "starting_structure": "a calculated one from the Materials Project", "slab": {"atoms": 40, "thickness_A": 11.1, "surface_cell": {"a": 7.77, "b": 10.34, "gamma": 90.0}}}, "ground_state": {"method": "r²SCAN", "program": "dft", "energy_above_hull_meV_per_atom": 0, "magnetic_order": "none"}, "notes_on_the_results": {"notes": ["The remaining notes are on the crystal's structure and ground state.", "Learned potentials relaxed some other structures of this formula and put them higher, and DFT didn't calculate them, so one may still be lower.", "Spin–orbit coupling takes the ground state's density of states at the Fermi level from 0.73 to 1.71 per eV per atom. So large a change may come from a sharp peak, and is then unreliable."]}, "run_times": {"this_property": ["The learned potential PET-OMat, first guess at the structure, which DFT may not use (8 atoms): 8 s on 4 vCPUs (AMD EPYC).", "The learned potential PET-OMat, screening and relaxations of candidate slabs, 4 runs (at most 112 atoms): from 29 s (1 face) to 3.0 min (14 faces) on 16 vCPUs (AMD EPYC), summing to 4.8 min.", "r²SCAN relaxation in a fixed cell, 4 runs (cell with vacuum): from 28 s (16 atoms, 81 k-points, 4 steps) to 55 s (40 atoms, 20 k-points, 5 steps) on 16 vCPUs (AMD EPYC), summing to 2.4 min.", "r²SCAN single point, 7 runs: from 15 s (8 atoms, 1,183 k-points) to 61 s (40 atoms, 42 k-points, cell with vacuum) on 16 vCPUs (AMD EPYC), summing to 3.5 min.", "Together these used 2.9 vCPU-hours.", "These runs were for 4 cuts of its faces together."]}}